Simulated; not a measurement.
{"formula": "Rb2Tl2PbBr6", "space_group": "C2/m", "property": "refractive index and optical absorption", "method": {"name": "r²SCAN+rVV10 by independent particles, moved to HSE06's gap, without excitons, local fields, phonons or spin–orbit coupling", "program": "dft", "known_error": "In our tests on 54 crystals with direct gaps over 1.2 eV, it missed the refractive index measured below the gap by 3% on average, while Abbe numbers were about a quarter too high, and absorption near the edge was often only half the measured."}, "notes": ["If p, d or f levels of Tl and Pb form a band edge, spin–orbit coupling mixes them, which can shrink the spread between polarisations.", "The onsets share the error of HSE06's gap. In our tests on ten halides of Tl or Pb, HSE06 without spin–orbit coupling missed the measured gap by 0.3 eV on average, either way.", "In our tests on five halides of Tl or Pb, HSE06's gap with the coupling was 0.4 to 1.0 eV narrower than the measured one.", "Coordinates of k are in the reciprocal axes of the conventional cell.", "The remaining notes are on the crystal's structure and ground state.", "Without spin–orbit coupling, the gap in r²SCAN+rVV10 of a halide of Tl or Pb is typically about 10% too narrow.", "With spin–orbit coupling a gap in r²SCAN+rVV10 is usually too narrow, so it needn't be nearer the real one than the gap without."], "caution": "Some of these results are doubtful; see the notes after them.", "structure": {"cell": {"a": 8.538, "b": 13.814, "c": 7.714, "beta": 110.26}, "sites": [["Rb", "4g", 0, 0.3422, 0], ["Tl", "4h", 0, 0.1807, 0.5], ["Pb", "2a", 0, 0, 0], ["Br", "4i", 0.2057, 0, 0.7475], ["Br", "8j", 0.2293, 0.1547, 0.2367]], "relaxed_in": "r²SCAN+rVV10", "starting_structure": "a calculated one from the Alexandria database"}, "values": {"refractive_index_at_long_wavelengths": 1.95, "electronic_permittivity": 3.81, "refractive_index_at_589_nm": 2.04, "refractive_index_at_589_nm_by_polarisation": {"at 32° from c": 1.99, "at 52° from a": 2.05, "along b": 2.06}, "birefringence_at_long_wavelengths": 0.044, "birefringence_at_589_nm": 0.065, "abbe_number": 15, "onset_of_direct_absorption_at_1_per_μm_eV": 3.8, "onset_above_band_gap_eV": 0.12, "onset_of_direct_absorption_at_10_per_μm_eV": 4.1, "direct_absorption_at_589_nm_per_μm": 0, "efficiency_of_an_ideal_solar_cell_0.5_μm_thick_by_direct_absorption_percent": 0.2}, "ground_state": {"method": "r²SCAN+rVV10", "program": "dft", "energy_above_hull_meV_per_atom": 48, "magnetic_order": "none"}, "notes_on_the_results": {"notes": ["Every transition is moved up by 0.44 eV, which makes the least direct gap 3.80 eV, as in HSE06. The band gap in HSE06 is 3.68 eV, and without phonons nothing is absorbed between the two.", "The transition across r²SCAN+rVV10's least direct gap, at the zone-boundary point k = (0, 1, 0), is allowed: its Kane energy 2|p|²/m is 1.84 eV, as a mean over polarisations.", "Some polarisation reaches 1 per μm at 3.80 eV, and at 4.09 eV all of them do, a spread of 0.30 eV. The first polarisation lies at 40° from a and the last at 26° from c, 83° apart.", "Up to 11 eV, the mean ε₂, smoothed by 0.1 eV, has peaks of 3.9 at 4.6 eV and 6.4 at 5.7 eV.", "Spin–orbit coupling, which is left out, narrows the least direct gap by 0.59 eV, and may move the onsets by as much. A solar cell's efficiency could be far from this one."]}, "run_times": {"this_property": ["HSE06 single point with band energies (11 atoms, 18 k-points, bands at 5 k-points): 28 s on 16 vCPUs (AMD EPYC).", "r²SCAN+rVV10 single point with independent-particle optics (11 atoms, 40 k-points, 20-point k-mesh for the optics, 122 bands, k·p interpolation between the k-points): 68 s on 4 vCPUs (AMD EPYC).", "r²SCAN+rVV10 single point with independent-particle optics (11 atoms, 40 k-points, 1 k-point for the optics, 29 empty bands): 36 s on 4 vCPUs (AMD EPYC).", "Together these used 14 vCPU-minutes."]}}